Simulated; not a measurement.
{"formula": "RbRh5S8", "space_group": "C2/m", "property": "electric field gradients and quadrupole couplings", "method": {"name": "r²SCAN", "program": "dft", "known_error": "In our tests on 74 crystals, 83 quadrupole couplings of various elements lay typically 10% from the measured ones, and within 25% four times in five, though small ones can be far off."}, "notes": ["The gradients are for atoms at rest. Vzz is the tensor's principal value of largest size. A coupling is the size of eQVzz/h, for the isotope's tabulated quadrupole moment Q (Stone, IAEA, INDC(NDS)-0833, 2021). A site's number counts its element's sites in the structure's order."], "caution": "Some of these results are doubtful; see the notes after them.", "values": {"sites": {"Rb": {"Vzz_1e21_V_per_m2": -5.02, "asymmetry": 0.76, "Vzz_axis": "at 34° to its shortest bond (to S)", "isotope": "87Rb", "quadrupole_coupling_size_MHz": 16.2, "highest_NQR_line_MHz": 8.85}, "Rh1": {"Vzz_1e21_V_per_m2": -4.38, "asymmetry": 0.98}, "Rh2": {"Vzz_1e21_V_per_m2": -4.14, "asymmetry": 0.13}, "Rh3": {"Vzz_1e21_V_per_m2": -3.58, "asymmetry": 0.09}, "S1": {"Vzz_1e21_V_per_m2": 2.32, "asymmetry": 0.06, "isotope": "33S", "quadrupole_coupling_size_MHz": 3.9, "highest_NQR_line_MHz": 1.95}, "S2": {"Vzz_1e21_V_per_m2": -2.99, "asymmetry": 0.21, "isotope": "33S", "quadrupole_coupling_size_MHz": 5.02, "highest_NQR_line_MHz": 2.53}, "S3": {"Vzz_1e21_V_per_m2": -5.64, "asymmetry": 0.61, "isotope": "33S", "quadrupole_coupling_size_MHz": 9.47, "highest_NQR_line_MHz": 5.02}, "S4": {"Vzz_1e21_V_per_m2": -5.77, "asymmetry": 0.83, "isotope": "33S", "quadrupole_coupling_size_MHz": 9.68, "highest_NQR_line_MHz": 5.37}}}, "structure": {"cell": {"a": 18.148, "b": 3.513, "c": 8.642, "beta": 106.42}, "sites": [["Rb", "2a", 0, 0, 0], ["Rh", "2d", 0, 0.5, 0.5], ["Rh", "4i", 0.1589, 0, 0.4688], ["Rh", "4i", 0.2023, 0, 0.8281], ["S", "4i", 0.0785, 0, 0.6334], ["S", "4i", 0.2622, 0, 0.3457], ["S", "4i", 0.3242, 0, 0.017], ["S", "4i", 0.4149, 0, 0.669]], "relaxed_in": "r²SCAN", "starting_structure": "a calculated one from the Alexandria database"}, "ground_state": {"method": "r²SCAN", "program": "dft", "energy_above_hull_meV_per_atom": 0, "magnetic_order": "none"}, "notes_on_the_results": {"notes": ["Where the asymmetry is near 1, Vzz's sign and axis say little.", "The remaining notes are on the crystal's structure and ground state.", "At its size, the gap in r²SCAN is typically 20 to 40% too narrow, by our tests, and can be under half the real one."]}, "run_times": {"this_property": ["r²SCAN single point with electric field gradients (14 atoms, 192 k-points): 11 s on 16 vCPUs (Intel Xeon)."]}}